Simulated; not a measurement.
{"formula": "Sc2Pt9Au", "space_group": "P4/mmm", "property": "Bader charges", "method": {"name": "r²SCAN, with Bader's analysis of the density", "program": "our DFT code", "known_error": "In our tests on over 100 crystals, our DFT code's and VASP's mean charges of an element differed by 0.01 e in the median, and by about 0.3 e at most, in perchlorates, where our DFT code's match a calculation with all the electrons."}, "notes": ["Sites are numbered by element in the order of the structure's list, and are given only where an element's atoms differ by 0.05 e or more.", "A Bader charge is not an oxidation state: in a salt it's usually smaller, and in an alloy it also counts how the atoms share the space.", "Our own script averages the atoms' charges, and gives any maximum of the density on a bond between two like atoms of a non-metal or metalloid to those atoms.", "Electrons between the atoms, as in an electride, count as an atom's unless the density has a maximum there.", "The values leave out spin–orbit coupling."], "values": {"mean_charges_e": {"Sc": 1.71, "Pt": -0.38, "Au": 0.01}, "charges_of_unlike_sites_e": {"Pt1": -0.08, "Pt2": -0.54, "Pt3": -0.51, "Pt4": -0.32}, "mean_basin_volumes_Å3": {"Sc": 9.0, "Pt": 17.3, "Au": 16.0}}, "structure": {"cell": {"a": 3.964, "c": 12.048}, "sites": [["Sc", "2g", 0, 0, 0.3323], ["Pt", "1c", 0.5, 0.5, 0], ["Pt", "2e", 0, 0.5, 0.5], ["Pt", "2h", 0.5, 0.5, 0.3359], ["Pt", "4i", 0, 0.5, 0.1713], ["Au", "1a", 0, 0, 0]], "relaxed_in": "r²SCAN", "starting_structure": "a calculated one from the Alexandria database"}, "ground_state": {"method": "r²SCAN", "program": "our DFT code", "energy_above_hull_meV_per_atom": 20, "magnetic_order": "none"}, "run_times": {"this_property": ["Our DFT code, r²SCAN single point with Bader charges (12 atoms, 486 k-points): 84 s on 4 vCPUs (Intel Xeon)."]}}